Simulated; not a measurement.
{"formula": "K2HfTe3O12", "space_group": "R-3m", "property": "band gap", "method": {"name": "HSE06, without phonons or spin–orbit coupling, but for the values that name the coupling", "program": "dft", "known_error": "In our tests on 150 semiconductors to which it gave 1 to 4 eV, HSE06 missed the measured gap by 0.3 eV on average, and was up to about 1 eV too narrow in ionic ones."}, "notes": ["HSE06's band edges were sought on its k-mesh, at points where the ground state's bands lie at or near their edges, and where its own levels pointed to a narrower gap. So a place that symmetry doesn't fix is usually taken from those bands, and is only rough.", "The change that spin–orbit coupling makes to the gap is from HSE06 made self-consistent with it.", "Coordinates of k are in the reciprocal axes of the conventional cell."], "values": {"band_gap_eV": 3.47, "gap_type": "indirect", "valence_top_at": "near k = (0.2, 0, 1.4)", "conduction_bottom_at": "Γ", "least_direct_gap_eV": 3.94, "least_direct_gap_at": "Γ", "band_gap_with_spin_orbit_eV": 3.48, "least_direct_gap_with_spin_orbit_eV": 3.94}, "structure": {"cell": {"a": 7.213, "c": 17.996}, "sites": [["K", "6c", 0, 0, 0.3717], ["Hf", "3a", 0, 0, 0], ["Te", "9d", 0.5, 0, 0.5], ["O", "18h", 0.1318, 0.8682, 0.1883], ["O", "18h", 0.1352, 0.8648, 0.9349]], "relaxed_in": "r²SCAN", "starting_structure": "a calculated one from the Alexandria database"}, "ground_state": {"method": "r²SCAN", "program": "dft", "energy_above_hull_meV_per_atom": 0, "band_gap_eV": 2.42, "band_gap_with_spin_orbit_eV": 2.43, "magnetic_order": "none"}, "run_times": {"this_property": ["HSE06 single point with band energies, 2 runs (18 atoms): 9 s (16 k-points, bands at 1 k-point) and 24 s (50 k-points, bands at 3 k-points) on 16 vCPUs (AMD EPYC).", "HSE06+SOC single point with band energies (18 atoms, 16 k-points, bands at 1 k-point): 69 s on 16 vCPUs (AMD EPYC).", "Together these used 27 vCPU-minutes."]}}